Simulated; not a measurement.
{"formula": "RbVF4·2H2O", "space_group": "C2/c", "property": "infrared spectrum", "method": {"name": "r²SCAN+U (U = 1 eV on V), from the harmonic vibrations at Γ and the Born charges, with those charges from Berry phases, and with the electronic permittivity in HSE06", "program": "dft", "known_error": "In our tests of r²SCAN on 200 measured infrared and Raman lines of 41 crystals, half of the frequencies were within 1.6% and nine in ten within 7%, soft ones worst, but no intensity was compared with a measurement; none of those tests was on a magnet."}, "notes": ["In our tests HSE06's electronic permittivity was 5% below the measured one in MnO, and 7 to 25% below PBEsol+U's in four oxides.", "By symmetry, the optical modes are 16Ag + 17Bg, seen in Raman spectra alone; and 18Au + 18Bu, seen in infrared spectra alone.", "Only a few kinds of bond are examined in naming a mode's motion, so it may also stretch others.", "The lines are at their harmonic, transverse frequencies. Stability away from Γ wasn't calculated. Intensities are areas, averaged over directions and for a mole of the formula as it's written. A relative one has the largest as 100, and is null where symmetry forbids the line. Brackets give the direction of the field that is absorbed. Only the main shares of the kinetic energy are given.", "Harmonic stretches of bonds to H lie several per cent above the real ones.", "The remaining notes are on the crystal's structure and ground state.", "In our tests on five chlorides and bromides, the gap in r²SCAN with a U was up to 1.5 eV too narrow. We have tested no fluoride, whose gap may be several eV too narrow.", "r²SCAN+U can choose the wrong magnetic order, or give one to a crystal that really has none."], "caution": "Some of these results are doubtful; see the notes after them.", "values": {"infrared_active_lines": 36, "strongest_line_cm-1": 3234, "its_intensity_km_per_mol": 3620, "total_intensity_km_per_mol": 10636, "highest_polar_longitudinal_frequency_cm-1": 3350, "lines": [{"frequency_cm-1": 35, "symmetry": "Bg", "relative_intensity": null, "raman_active": true, "kinetic_energy": "Rb 62%, F 31%"}, {"frequency_cm-1": 55, "symmetry": "Bu (⊥ b)", "relative_intensity": 0, "raman_active": false, "kinetic_energy": "Rb 57%, F 20%"}, {"frequency_cm-1": 64, "symmetry": "Bg", "relative_intensity": null, "raman_active": true, "kinetic_energy": "Rb 88%"}, {"frequency_cm-1": 69, "symmetry": "Ag", "relative_intensity": null, "raman_active": true, "kinetic_energy": "Rb 52%, F 28%, O 18%"}, {"frequency_cm-1": 77, "symmetry": "Bu (⊥ b)", "relative_intensity": 0, "raman_active": false, "kinetic_energy": "F 41%, Rb 28%, V 22%"}, {"frequency_cm-1": 89, "symmetry": "Ag", "relative_intensity": null, "raman_active": true, "kinetic_energy": "F 52%, Rb 35%"}, {"frequency_cm-1": 97, "symmetry": "Au (∥ b)", "relative_intensity": 0, "raman_active": false, "kinetic_energy": "Rb 53%, F 27%"}, {"frequency_cm-1": 99, "symmetry": "Bu (⊥ b)", "relative_intensity": 0, "raman_active": false, "kinetic_energy": "Rb 45%, F 31%, V 17%"}, {"frequency_cm-1": 104, "symmetry": "Bg", "relative_intensity": null, "raman_active": true, "kinetic_energy": "F 60%, Rb 33%"}, {"frequency_cm-1": 115, "symmetry": "Ag", "relative_intensity": null, "raman_active": true, "kinetic_energy": "F 66%, O 22%"}, {"frequency_cm-1": 121, "symmetry": "Bg", "relative_intensity": null, "raman_active": true, "kinetic_energy": "F 54%, O 29%"}, {"frequency_cm-1": 125, "symmetry": "Au (∥ b)", "relative_intensity": 0, "raman_active": false, "kinetic_energy": "F 60%, V 31%"}, {"frequency_cm-1": 136, "symmetry": "Ag", "relative_intensity": null, "raman_active": true, "kinetic_energy": "F 85%"}, {"frequency_cm-1": 139, "symmetry": "Au (∥ b)", "relative_intensity": 0, "raman_active": false, "kinetic_energy": "F 50%, V 34%"}, {"frequency_cm-1": 169, "symmetry": "Au (∥ b)", "relative_intensity": 0, "raman_active": false, "kinetic_energy": "F 78%, O 18%"}, {"frequency_cm-1": 175, "symmetry": "Bu (⊥ b)", "relative_intensity": 0, "raman_active": false, "kinetic_energy": "O 47%, F 46%"}, {"frequency_cm-1": 189, "symmetry": "Au (∥ b)", "relative_intensity": 0, "raman_active": false, "kinetic_energy": "F 44%, O 40%"}, {"frequency_cm-1": 190, "symmetry": "Bg", "relative_intensity": null, "raman_active": true, "kinetic_energy": "F 93%"}, {"frequency_cm-1": 193, "symmetry": "Bu (⊥ b)", "relative_intensity": 0, "raman_active": false, "kinetic_energy": "F 89%"}, {"frequency_cm-1": 212, "symmetry": "Bg", "relative_intensity": null, "raman_active": true, "kinetic_energy": "O 52%, F 42%", "motion": "shifts H₂O groups"}, {"frequency_cm-1": 225, "symmetry": "Ag", "relative_intensity": null, "raman_active": true, "kinetic_energy": "F 52%, O 42%"}, {"frequency_cm-1": 226, "symmetry": "Bu (⊥ b)", "relative_intensity": 3, "raman_active": false, "kinetic_energy": "F 69%, V 15%"}, {"frequency_cm-1": 239, "symmetry": "Bu (⊥ b)", "relative_intensity": 1, "raman_active": false, "kinetic_energy": "F 54%, O 22%, V 21%"}, {"frequency_cm-1": 241, "symmetry": "Au (∥ b)", "relative_intensity": 0, "raman_active": false, "kinetic_energy": "F 49%, O 26%, V 23%"}, {"frequency_cm-1": 255, "symmetry": "Au (∥ b)", "relative_intensity": 0, "raman_active": false, "kinetic_energy": "F 52%, O 28%, V 16%"}, {"frequency_cm-1": 274, "symmetry": "Bg", "relative_intensity": null, "raman_active": true, "kinetic_energy": "F 69%, O 29%"}, {"frequency_cm-1": 275, "symmetry": "Au (∥ b)", "relative_intensity": 0, "raman_active": false, "kinetic_energy": "F 60%, O 24%"}, {"frequency_cm-1": 283, "symmetry": "Ag", "relative_intensity": null, "raman_active": true, "kinetic_energy": "F 74%, O 25%"}, {"frequency_cm-1": 299, "symmetry": "Bg", "relative_intensity": null, "raman_active": true, "kinetic_energy": "O 60%, F 31%", "motion": "shifts H₂O groups"}, {"frequency_cm-1": 314, "symmetry": "Bu (⊥ b)", "relative_intensity": 5, "raman_active": false, "kinetic_energy": "O 40%, F 35%, V 21%"}, {"frequency_cm-1": 317, "symmetry": "Ag", "relative_intensity": null, "raman_active": true, "kinetic_energy": "O 59%, F 31%", "motion": "shifts H₂O groups"}, {"frequency_cm-1": 325, "symmetry": "Bu (⊥ b)", "relative_intensity": 6, "raman_active": false, "kinetic_energy": "F 44%, O 35%"}, {"frequency_cm-1": 326, "symmetry": "Au (∥ b)", "relative_intensity": 1, "raman_active": false, "kinetic_energy": "O 55%, F 30%", "motion": "shifts H₂O groups"}, {"frequency_cm-1": 408, "symmetry": "Ag", "relative_intensity": null, "raman_active": true, "kinetic_energy": "F 53%, O 43%"}, {"frequency_cm-1": 418, "symmetry": "Bg", "relative_intensity": null, "raman_active": true, "kinetic_energy": "F 88%", "motion": "stretches V–F"}, {"frequency_cm-1": 422, "symmetry": "Ag", "relative_intensity": null, "raman_active": true, "kinetic_energy": "F 73%, O 24%", "motion": "stretches V–F"}, {"frequency_cm-1": 429, "symmetry": "Bg", "relative_intensity": null, "raman_active": true, "kinetic_energy": "O 71%, F 21%", "motion": "shifts H₂O groups"}, {"frequency_cm-1": 468, "symmetry": "Bu (⊥ b)", "relative_intensity": 4, "raman_active": false, "kinetic_energy": "O 47%, V 39%"}, {"frequency_cm-1": 479, "symmetry": "Au (∥ b)", "relative_intensity": 10, "raman_active": false, "kinetic_energy": "V 45%, F 30%, O 22%", "motion": "stretches V–F"}, {"frequency_cm-1": 489, "symmetry": "Bu (⊥ b)", "relative_intensity": 13, "raman_active": false, "kinetic_energy": "F 51%, V 46%", "motion": "stretches V–F"}, {"frequency_cm-1": 498, "symmetry": "Au (∥ b)", "relative_intensity": 0, "raman_active": false, "kinetic_energy": "F 52%, V 46%", "motion": "stretches V–F"}, {"frequency_cm-1": 514, "symmetry": "Bu (⊥ b)", "relative_intensity": 1, "raman_active": false, "kinetic_energy": "F 47%, V 40%", "motion": "stretches V–F"}, {"frequency_cm-1": 526, "symmetry": "Ag", "relative_intensity": null, "raman_active": true, "kinetic_energy": "F 82%, O 16%", "motion": "stretches V–F"}, {"frequency_cm-1": 527, "symmetry": "Bg", "relative_intensity": null, "raman_active": true, "kinetic_energy": "F 98%", "motion": "stretches V–F"}, {"frequency_cm-1": 532, "symmetry": "Au (∥ b)", "relative_intensity": 1, "raman_active": false, "kinetic_energy": "F 35%, V 35%, O 27%", "motion": "stretches V–F"}, {"frequency_cm-1": 711, "symmetry": "Bu (⊥ b)", "relative_intensity": 6, "raman_active": false, "kinetic_energy": "H 96%", "motion": "turns H₂O groups"}, {"frequency_cm-1": 716, "symmetry": "Bg", "relative_intensity": null, "raman_active": true, "kinetic_energy": "H 95%", "motion": "turns H₂O groups"}, {"frequency_cm-1": 756, "symmetry": "Ag", "relative_intensity": null, "raman_active": true, "kinetic_energy": "H 96%", "motion": "turns H₂O groups"}, {"frequency_cm-1": 763, "symmetry": "Au (∥ b)", "relative_intensity": 2, "raman_active": false, "kinetic_energy": "H 96%", "motion": "turns H₂O groups"}, {"frequency_cm-1": 836, "symmetry": "Au (∥ b)", "relative_intensity": 11, "raman_active": false, "kinetic_energy": "H 93%", "motion": "turns H₂O groups"}, {"frequency_cm-1": 853, "symmetry": "Bu (⊥ b)", "relative_intensity": 3, "raman_active": false, "kinetic_energy": "H 93%", "motion": "turns H₂O groups"}, {"frequency_cm-1": 861, "symmetry": "Ag", "relative_intensity": null, "raman_active": true, "kinetic_energy": "H 93%", "motion": "turns H₂O groups"}, {"frequency_cm-1": 885, "symmetry": "Bg", "relative_intensity": null, "raman_active": true, "kinetic_energy": "H 93%", "motion": "turns H₂O groups"}, {"frequency_cm-1": 904, "symmetry": "Ag", "relative_intensity": null, "raman_active": true, "kinetic_energy": "H 98%", "motion": "turns H₂O groups"}, {"frequency_cm-1": 905, "symmetry": "Bg", "relative_intensity": null, "raman_active": true, "kinetic_energy": "H 98%", "motion": "turns H₂O groups"}, {"frequency_cm-1": 931, "symmetry": "Au (∥ b)", "relative_intensity": 0, "raman_active": false, "kinetic_energy": "H 96%", "motion": "turns H₂O groups"}, {"frequency_cm-1": 937, "symmetry": "Bu (⊥ b)", "relative_intensity": 0, "raman_active": false, "kinetic_energy": "H 95%", "motion": "turns H₂O groups"}, {"frequency_cm-1": 1664, "symmetry": "Bu (⊥ b)", "relative_intensity": 6, "raman_active": false, "kinetic_energy": "H 94%", "motion": "bends H₂O groups"}, {"frequency_cm-1": 1670, "symmetry": "Bg", "relative_intensity": null, "raman_active": true, "kinetic_energy": "H 94%", "motion": "bends H₂O groups"}, {"frequency_cm-1": 1680, "symmetry": "Au (∥ b)", "relative_intensity": 0, "raman_active": false, "kinetic_energy": "H 94%", "motion": "bends H₂O groups"}, {"frequency_cm-1": 1684, "symmetry": "Ag", "relative_intensity": null, "raman_active": true, "kinetic_energy": "H 94%", "motion": "bends H₂O groups"}, {"frequency_cm-1": 3231, "symmetry": "Ag", "relative_intensity": null, "raman_active": true, "kinetic_energy": "H 94%", "motion": "stretches O–H"}, {"frequency_cm-1": 3234, "symmetry": "Bu (⊥ b)", "relative_intensity": 100, "raman_active": false, "kinetic_energy": "H 94%", "motion": "stretches O–H"}, {"frequency_cm-1": 3236, "symmetry": "Au (∥ b)", "relative_intensity": 21, "raman_active": false, "kinetic_energy": "H 93%", "motion": "stretches O–H"}, {"frequency_cm-1": 3245, "symmetry": "Bg", "relative_intensity": null, "raman_active": true, "kinetic_energy": "H 92%", "motion": "stretches O–H antisymmetrically"}, {"frequency_cm-1": 3259, "symmetry": "Ag", "relative_intensity": null, "raman_active": true, "kinetic_energy": "H 94%", "motion": "stretches O–H"}, {"frequency_cm-1": 3259, "symmetry": "Bu (⊥ b)", "relative_intensity": 82, "raman_active": false, "kinetic_energy": "H 94%", "motion": "stretches O–H"}, {"frequency_cm-1": 3269, "symmetry": "Au (∥ b)", "relative_intensity": 12, "raman_active": false, "kinetic_energy": "H 94%", "motion": "stretches O–H"}, {"frequency_cm-1": 3322, "symmetry": "Bg", "relative_intensity": null, "raman_active": true, "kinetic_energy": "H 96%", "motion": "stretches O–H symmetrically"}]}, "structure": {"cell": {"a": 11.961, "b": 6.289, "c": 9.123, "beta": 124.83}, "sites": [["Rb", "4e", 0, 0.2208, 0.25], ["V", "4c", 0.25, 0.25, 0], ["O", "8f", 0.1291, 0.3667, 0.7402], ["H", "8f", 0.0483, 0.2819, 0.6523], ["H", "8f", 0.177, 0.4063, 0.6846], ["F", "8f", 0.0905, 0.1613, 0.9846], ["F", "8f", 0.2388, 0.4733, 0.5787]], "relaxed_in": "r²SCAN+U (U = 1 eV on V)", "starting_structure": "a calculated one from the Materials Project"}, "ground_state": {"method": "r²SCAN+U", "program": "dft", "energy_above_hull_meV_per_atom": 0, "magnetic_order": "ferromagnetic", "kind_of_order_is_decided_in_this_method": false}, "notes_on_the_results": {"notes": ["The second strongest line, at 3259 cm⁻¹, is 82% as strong as the strongest, so a small error could make them change places.", "The Born charges, as means over directions and each element's atoms, are 1.23 for Rb, 3.10 for V, −1.14 for O, 0.66 for H and −1.18 for F. A line's dipole needn't follow from the mean Born charges, since their principal values run from −1.42 to −0.70 for O, from 0.25 to 1.47 for H and from −1.99 to −0.69 for F.", "The remaining notes are on the crystal's structure and ground state.", "The magnetic order is undecided, since the lowest states are too close to rank with confidence."]}, "run_times": {"this_property": ["r²SCAN+U finite-difference Γ-point phonons with their ground state (24 atoms, 60 k-points, spin-polarised): 9.0 min on 16 vCPUs (Intel Xeon).", "r²SCAN+U single point with Berry-phase polarisation, 37 runs (24 atoms, 5×5×5 k-mesh, spin-polarised): 11 to 70 s each on 16 vCPUs, summing to 26 min.", "HSE06 single point (24 atoms, 18 k-points, spin-polarised): 2.7 min on 16 vCPUs (Intel Xeon).", "HSE06 DFPT permittivity and Born charges with their ground state (24 atoms, 18 k-points, further k-points of its own for the field's response, spin-polarised): 2.2 min on 32 vCPUs (Intel Xeon).", "Together these used 11 vCPU-hours."]}}